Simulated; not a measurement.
{"formula": "NaHgAuS2", "space_group": "Pccm", "property": "band gap", "method": {"name": "HSE06, without phonons or spin–orbit coupling, but for the values that name the coupling", "program": "dft", "known_error": "In our tests on 150 semiconductors to which it gave 1 to 4 eV, HSE06 missed the measured gap by 0.3 eV on average, and was up to about 1 eV too narrow in ionic ones."}, "notes": ["HSE06's band edges were sought on its k-mesh, at points where the ground state's bands lie at or near their edges, and where its own levels pointed to a narrower gap. So a place that symmetry doesn't fix is usually taken from those bands, and is only rough.", "The change that spin–orbit coupling makes to the gap is from HSE06 made self-consistent with it.", "In our tests on 16 gaps under 4 eV, HSE06 with the coupling was 0.2 eV narrower than measured on average, and it can be 1 eV narrower in an ionic crystal.", "Coordinates of k are in the reciprocal axes of the conventional cell."], "structure": {"cell": {"a": 5.167, "b": 6.275, "c": 7.188}, "sites": [["Na", "2e", 0, 0, 0.25], ["Hg", "2h", 0.5, 0.5, 0.25], ["Au", "2d", 0.5, 0, 0], ["S", "4q", 0.2321, 0.2944, 0]], "relaxed_in": "r²SCAN+rVV10", "starting_structure": "a calculated one from the Alexandria database"}, "values": {"band_gap_eV": 2.58, "gap_type": "indirect", "valence_top_at": "zone-boundary point k = (0.5, 0.5, 0)", "conduction_bottom_at": "Γ", "least_direct_gap_eV": 2.81, "least_direct_gap_at": "near k = (0.5, 0.5, 0.42)", "band_gap_with_spin_orbit_eV": 2.52, "least_direct_gap_with_spin_orbit_eV": 2.78}, "ground_state": {"method": "r²SCAN+rVV10", "program": "dft", "energy_above_hull_meV_per_atom": 51, "band_gap_eV": 1.9, "band_gap_with_spin_orbit_eV": 1.83, "magnetic_order": "none"}, "run_times": {"this_property": ["HSE06 single point with band energies, 2 runs (10 atoms): 15 s (16 k-points, bands at 1 k-point) and 22 s (54 k-points, bands at 7 k-points) on 16 vCPUs (Intel Xeon).", "HSE06+SOC single point with band energies (10 atoms, 16 k-points, bands at 1 k-point): 90 s on 16 vCPUs (Intel Xeon).", "Together these used 34 vCPU-minutes."]}}